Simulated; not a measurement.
{"material": "amorphous SiO₂/largely crystalline HfO₂ with an oxide layer of 75% Ta and 25% Dy", "family": "dipole layers between amorphous silica and largely crystalline hafnia", "design": {"dopant": "Dy", "codopant": "Ta", "share": 75}, "added_cations_1e14_per_cm2": {"Dy": 1.81, "Ta": 5.44}, "method": "Learned potentials made this structure. NEP89 quenched the two films, and PET-MAD relaxed them, and then, with every mass set to 25 u, melted the middle of the stack at 5000 K, held it at 3200 K for 4.5 ps, cooled it to 1400 K in 9 ps and then to 100 K, and relaxed it. r²SCAN in our DFT code at 500 eV (PAW, Γ point, dipole correction) then relaxed it for up to 12 steps, towards 0.12 eV/Å. Atoms tagged 0 stayed where the potentials put them, and those tagged 2 moved as one body. The undoped stacks' and crystalline oxides' values were calculated beforehand in our DFT code, with the same PAW files. A threshold shift is the vacuum step of a blank, which is the same stack with a layer of HfO₂, less this stack's. The learned potential is poor for open 4f shells, so it melted Y in place of Dy, and only the DFT relaxation tells the two apart. There Dy is trivalent, with its 4f electrons held in the core, so their levels are left out of the gap.", "check_against_measurements": "This method missed its check: for six elements, differences between mean shifts were 0.32 V off, where 0.25 was allowed and predicting no change gives 0.44. That supports a large change's direction, and not its size. The other quantities are unchecked. Measured with Dy alone, in other stacks: about −0.25 V from a 1 nm cap, of which an unknown share reached the interface (Van Elshocht et al., Journal of Vacuum Science and Technology B 27, 209, 2009).", "limits": "There is no silicon channel, gate metal or fixed charge, and the layer was put at the interface by hand. The potentials have no explicit long-range electrostatics. PET-MAD's energies favour large dipoles more than r²SCAN's do, so it probably exaggerates differences between layers. The slab's free faces can set its gap. The melt's height is fixed by an assumed volume for each oxide, which the added thickness mostly repeats.", "note": "This is one small glass. Its step scatters from glass to glass by 0.6 to 1.2 V, depending on the layer, so only the mean of many is a prediction. A state's shares are as our DFT code divides it among the atoms, and another division would give other shares.", "caution": "Some of these results are doubtful; see the notes after them.", "zero_of_the_shifts": "The blank only adds HfO₂ to HfO₂, which should shift nothing, yet its vacuum step lies 0.26 ± 0.05 V from that of the stack with no layer, for an unknown cause. So the zero of these shifts is unsure by about that much, and those from the blank were mostly more negative than the measured ones. This layer's mean shift is negative from the blank and positive from the stack with no layer, so the calculation doesn't show which way it moves a threshold.", "threshold_shift_of_all_cells_V": {"mean": -0.129, "standard_error": 0.079, "cells": 127, "mean_from_the_stack_with_no_layer": 0.136}, "r2SCAN": {"vacuum_step_hafnia_less_silica_eV": -2.029, "slab_gap_eV": 3.691, "highest_filled_state_shares": {"Si": 0.0, "O": 0.94, "Hf": 0.05, "Ta": 0.01, "Dy": 0.0}, "lowest_empty_state_shares": {"Si": 0.0, "O": 0.35, "Hf": 0.11, "Ta": 0.52, "Dy": 0.02}, "threshold_shift_V": 1.177, "largest_force_left_eV_per_angstrom": 0.086, "dopants": {"Dy": {"effective_coordination_number": 5.14, "oxygen_bond_angstrom": 2.283, "share_of_its_oxygens_on_Si": 0.08, "share_of_its_oxygens_on_Hf": 0.5}, "Ta": {"effective_coordination_number": 4.8, "oxygen_bond_angstrom": 1.92, "share_of_its_oxygens_on_Si": 0.3, "share_of_its_oxygens_on_Hf": 0.41}}, "Si_O_Si_bridges": 43, "oxygens_on_one_Si": 10, "O_O_bonds": 0}, "structure_from_the_learned_potentials": {"cell_angstrom": [10.5, 10.5, 30.0], "elements": "Si O Si O O O O O O Si O O O O Si Si O Si O Si O O O O Si O Si Si O O Si O O Si Si Si O O O Si O Si O O O Si Si Si Si O O O O O O O O O O O Si Si O O Si O O Si O O O O O O O Hf Hf O O Hf O O O Hf O O Hf O Hf O O Hf O Hf O O Hf Hf O O Hf O O Hf O O O O Hf Hf Hf O O O O O Hf O Hf O O O O O O O O Hf Hf O O O Hf Hf Hf O O O O O O Hf Hf O O O O O Ta O O Dy O O Ta Ta O O O O O Ta O O Ta O O Ta Dy O", "tags": "00010100001101010001111001111001111101100101001000011001000111011110001111212111112121212121211111221211212122221112212222211211122122121222122211111111111111111111111111", "positions_angstrom": [[9.522, 5.212, 6.615], [1.116, 10.161, 7.825], [8.882, 2.516, 6.608], [2.896, 1.872, 11.562], [2.77, 6.05, 5.782], [8.496, 2.821, 12.805], [8.828, 3.955, 5.831], [6.67, 3.954, 9.181], [2.35, 8.626, 5.9], [1.227, 9.735, 6.236], [2.182, 6.69, 15.662], [1.763, 5.652, 12.716], [7.623, 1.512, 6.341], [4.511, 8.268, 10.269], [9.323, 7.994, 6.554], [3.408, 4.418, 9.347], [2.025, 3.406, 5.52], [4.542, 7.228, 9.065], [2.175, 1.933, 7.57], [3.231, 0.354, 11.125], [8.441, 0.936, 10.955], [0.862, 1.775, 9.841], [2.098, 4.113, 10.26], [5.944, 7.46, 8.247], [6.15, 8.318, 6.867], [4.756, 10.48, 11.492], [0.636, 6.634, 12.122], [9.822, 7.736, 9.698], [2.917, 0.244, 9.54], [8.635, 5.38, 7.982], [1.447, 2.0, 6.113], [6.918, 9.402, 10.454], [6.31, 2.336, 11.139], [6.973, 0.921, 14.863], [8.416, 5.766, 11.406], [1.632, 2.72, 10.967], [1.71, 0.561, 5.392], [4.299, 3.106, 9.611], [8.521, 0.609, 15.34], [3.375, 7.465, 6.35], [9.518, 6.581, 5.772], [7.552, 1.788, 12.024], [7.717, 8.217, 6.447], [4.254, 5.757, 9.704], [3.365, 7.484, 7.976], [2.111, 4.739, 6.496], [1.683, 9.288, 13.307], [8.258, 4.146, 8.958], [6.875, 0.624, 7.507], [3.033, 4.495, 7.792], [9.944, 7.774, 8.06], [6.915, 0.899, 13.247], [0.722, 2.973, 12.244], [5.924, 9.937, 6.959], [8.842, 2.826, 8.206], [9.602, 9.288, 10.136], [4.935, 7.755, 5.895], [0.576, 4.932, 6.994], [10.242, 9.147, 5.866], [0.598, 7.094, 10.522], [8.259, 10.166, 9.969], [5.829, 2.675, 9.632], [5.98, 1.523, 8.499], [8.512, 6.965, 10.29], [5.539, 9.084, 11.212], [7.064, 5.854, 12.276], [3.3, 6.265, 18.985], [1.67, 0.915, 8.723], [10.326, 1.927, 6.236], [8.086, 10.448, 8.352], [8.754, 4.434, 10.478], [5.765, 8.204, 12.527], [8.456, 1.686, 20.779], [8.573, 4.582, 17.37], [1.425, 4.709, 24.603], [1.652, 5.011, 19.407], [8.43, 6.154, 23.073], [0.316, 2.066, 18.437], [8.454, 6.512, 20.965], [10.29, 2.492, 20.445], [8.831, 3.376, 15.399], [2.066, 8.897, 19.351], [6.673, 2.318, 22.597], [3.282, 2.395, 20.424], [1.418, 2.266, 24.54], [2.825, 9.122, 14.441], [3.174, 3.561, 24.179], [4.894, 3.632, 20.719], [6.675, 3.568, 24.184], [1.638, 3.573, 20.787], [4.928, 9.96, 24.6], [5.145, 5.07, 19.296], [10.172, 7.561, 22.582], [3.225, 7.603, 20.477], [1.029, 10.127, 17.086], [1.432, 6.509, 20.87], [9.87, 8.193, 20.582], [5.018, 10.308, 18.992], [6.678, 10.288, 22.786], [8.431, 9.966, 24.597], [6.561, 2.342, 20.4], [3.178, 5.032, 22.788], [0.655, 4.388, 14.922], [6.624, 8.01, 20.438], [10.174, 10.287, 22.776], [3.807, 0.803, 15.79], [3.173, 2.311, 22.592], [10.009, 4.34, 19.745], [4.928, 0.903, 23.077], [10.178, 8.815, 24.166], [1.426, 0.9, 23.065], [10.167, 2.315, 22.586], [4.909, 1.047, 20.926], [5.802, 1.678, 18.601], [6.399, 2.353, 15.527], [8.426, 2.273, 24.549], [4.928, 6.151, 23.076], [9.873, 7.153, 18.809], [3.179, 8.814, 24.17], [6.688, 7.566, 22.591], [3.182, 7.56, 22.587], [3.18, 10.284, 22.779], [4.922, 4.712, 24.608], [6.641, 6.558, 18.948], [7.105, 4.136, 19.724], [1.427, 7.518, 24.535], [3.114, 1.044, 18.809], [10.387, 3.541, 16.828], [8.466, 5.579, 19.184], [8.438, 7.522, 24.548], [6.677, 5.039, 22.794], [4.718, 8.936, 20.503], [8.426, 0.907, 23.071], [1.427, 6.146, 23.069], [10.177, 2.948, 13.859], [4.921, 2.269, 24.553], [6.704, 9.416, 19.01], [4.933, 7.519, 24.546], [8.427, 4.716, 24.604], [10.177, 5.033, 22.783], [4.958, 6.404, 20.939], [6.683, 8.816, 24.176], [10.173, 3.562, 24.175], [1.429, 9.96, 24.59], [0.563, 10.378, 13.879], [4.217, 5.71, 13.584], [9.694, 5.922, 12.422], [0.796, 7.987, 13.013], [4.343, 9.527, 15.628], [6.132, 10.188, 15.408], [10.228, 9.972, 19.624], [0.867, 7.598, 17.138], [5.255, 7.773, 15.047], [3.298, 3.938, 15.491], [10.268, 10.411, 15.567], [5.781, 6.645, 13.662], [5.731, 4.308, 17.355], [1.429, 1.077, 20.81], [6.83, 5.482, 14.94], [8.246, 9.028, 21.047], [9.987, 8.595, 15.824], [2.461, 5.288, 14.538], [2.26, 9.841, 11.927], [0.889, 5.117, 17.557], [1.305, 0.137, 18.925], [0.356, 1.89, 15.596], [4.208, 9.195, 17.445], [7.152, 4.104, 16.077], [4.196, 2.576, 16.923], [3.292, 3.753, 18.782]]}, "structure_after_r2SCAN": {"cell_angstrom": [10.5, 10.5, 30.0], "elements": "Si O Si O O O O O O Si O O O O Si Si O Si O Si O O O O Si O Si Si O O Si O O Si Si Si O O O Si O Si O O O Si Si Si Si O O O O O O O O O O O Si Si O O Si O O Si O O O O O O O Hf Hf O O Hf O O O Hf O O Hf O Hf O O Hf O Hf O O Hf Hf O O Hf O O Hf O O O O Hf Hf Hf O O O O O Hf O Hf O O O O O O O O Hf Hf O O O Hf Hf Hf O O O O O O Hf Hf O O O O O Ta O O Dy O O Ta Ta O O O O O Ta O O Ta O O Ta Dy O", "tags": "00010100001101010001111001111001111101100101001000011001000111011110001111212111112121212121211111221211212122221112212222211211122122121222122211111111111111111111111111", "positions_angstrom": [[9.522, 5.212, 6.615], [1.116, 10.161, 7.825], [8.882, 2.516, 6.608], [2.838, 1.874, 11.571], [2.77, 6.05, 5.782], [8.376, 2.913, 12.736], [8.828, 3.955, 5.831], [6.67, 3.954, 9.181], [2.35, 8.626, 5.9], [1.227, 9.735, 6.236], [2.155, 6.746, 15.556], [1.653, 5.634, 12.622], [7.623, 1.512, 6.341], [4.503, 8.289, 10.254], [9.323, 7.994, 6.554], [3.392, 4.428, 9.344], [2.025, 3.406, 5.52], [4.542, 7.228, 9.065], [2.175, 1.933, 7.57], [3.197, 0.37, 11.105], [8.428, 0.992, 10.922], [0.836, 1.756, 9.826], [2.07, 4.117, 10.235], [5.944, 7.46, 8.247], [6.15, 8.318, 6.867], [4.706, 10.5, 11.518], [0.531, 6.644, 12.077], [9.769, 7.755, 9.68], [2.951, 0.289, 9.511], [8.635, 5.38, 7.982], [1.447, 2.0, 6.113], [6.887, 9.471, 10.451], [6.233, 2.325, 11.117], [6.906, 0.927, 14.801], [8.334, 5.799, 11.354], [1.6, 2.724, 10.927], [1.71, 0.561, 5.392], [4.275, 3.114, 9.59], [8.44, 0.629, 15.312], [3.375, 7.465, 6.35], [9.518, 6.581, 5.772], [7.496, 1.815, 11.977], [7.717, 8.217, 6.447], [4.244, 5.764, 9.714], [3.365, 7.484, 7.976], [2.111, 4.739, 6.496], [1.592, 9.315, 13.196], [8.258, 4.146, 8.958], [6.875, 0.624, 7.507], [3.033, 4.495, 7.792], [9.944, 7.774, 8.06], [6.905, 0.888, 13.188], [0.645, 3.0, 12.16], [5.924, 9.937, 6.959], [8.842, 2.826, 8.206], [9.573, 9.3, 10.154], [4.935, 7.755, 5.895], [0.576, 4.932, 6.994], [10.242, 9.147, 5.866], [0.525, 7.074, 10.489], [8.247, 10.198, 9.967], [5.801, 2.685, 9.606], [5.98, 1.523, 8.499], [8.442, 7.003, 10.252], [5.51, 9.131, 11.193], [6.948, 5.878, 12.164], [3.202, 6.394, 18.772], [1.67, 0.915, 8.723], [10.326, 1.927, 6.236], [8.086, 10.448, 8.352], [8.749, 4.469, 10.467], [5.753, 8.277, 12.522], [8.356, 1.827, 20.585], [8.472, 4.719, 17.18], [1.332, 4.882, 24.382], [1.559, 5.135, 19.214], [8.337, 6.327, 22.852], [0.254, 2.19, 18.245], [8.353, 6.672, 20.747], [10.19, 2.617, 20.238], [8.727, 3.332, 15.333], [1.904, 8.999, 19.181], [6.58, 2.491, 22.376], [3.185, 2.539, 20.214], [1.325, 2.438, 24.32], [2.729, 9.162, 14.339], [3.081, 3.734, 23.958], [4.796, 3.784, 20.497], [6.582, 3.741, 23.963], [1.529, 3.706, 20.593], [4.835, 10.132, 24.379], [5.051, 5.208, 19.064], [10.079, 7.734, 22.361], [3.136, 7.737, 20.257], [0.977, 10.255, 16.913], [1.352, 6.64, 20.663], [9.774, 8.377, 20.361], [4.934, 10.43, 18.784], [6.585, 10.461, 22.566], [8.338, 10.139, 24.377], [6.471, 2.499, 20.181], [3.085, 5.205, 22.567], [0.498, 4.534, 14.835], [6.525, 8.14, 20.211], [10.082, 10.46, 22.555], [3.769, 0.819, 15.666], [3.08, 2.484, 22.371], [9.884, 4.453, 19.56], [4.835, 1.075, 22.857], [10.085, 8.988, 23.945], [1.333, 1.072, 22.844], [10.074, 2.488, 22.365], [4.82, 1.202, 20.708], [5.74, 1.797, 18.397], [6.303, 2.368, 15.415], [8.333, 2.446, 24.328], [4.835, 6.323, 22.855], [9.771, 7.322, 18.609], [3.086, 8.986, 23.949], [6.595, 7.739, 22.37], [3.088, 7.732, 22.366], [3.087, 10.457, 22.558], [4.829, 4.884, 24.387], [6.548, 6.687, 18.725], [7.015, 4.285, 19.515], [1.334, 7.691, 24.314], [3.034, 1.163, 18.603], [10.293, 3.652, 16.668], [8.384, 5.739, 18.968], [8.345, 7.695, 24.327], [6.584, 5.212, 22.573], [4.617, 9.088, 20.294], [8.333, 1.079, 22.85], [1.334, 6.318, 22.848], [10.075, 3.088, 13.74], [4.828, 2.441, 24.332], [6.6, 9.52, 18.766], [4.84, 7.692, 24.325], [8.334, 4.889, 24.384], [10.084, 5.206, 22.563], [4.868, 6.555, 20.718], [6.59, 8.989, 23.955], [10.08, 3.735, 23.954], [1.336, 10.132, 24.369], [0.475, 10.429, 13.708], [4.114, 5.762, 13.479], [9.58, 5.96, 12.416], [0.721, 7.991, 12.96], [4.265, 9.53, 15.515], [6.062, 10.19, 15.342], [10.117, 10.182, 19.444], [0.848, 7.725, 17.006], [5.18, 7.764, 14.997], [3.119, 3.93, 15.339], [10.213, 10.493, 15.409], [5.696, 6.671, 13.57], [5.612, 4.383, 17.173], [1.365, 1.219, 20.611], [6.772, 5.49, 14.779], [8.14, 9.181, 20.811], [9.984, 8.669, 15.667], [2.372, 5.348, 14.425], [2.195, 9.813, 11.809], [0.744, 5.281, 17.407], [1.221, 0.271, 18.735], [0.291, 1.984, 15.403], [4.057, 9.213, 17.33], [7.063, 4.132, 15.936], [4.106, 2.632, 16.754], [3.177, 3.867, 18.577]]}, "notes_on_the_results": {"known_limit": "Where our DFT code holds a lanthanide's 4f shell in the core, it uses pslibrary's PAW files with an added f projector. That projector was set by agreement with VASP, so a repeat in VASP isn't wholly independent. "}, "run_times": ["melt and quench of 2 cells with the learned potential PET-MAD, 64 runs (170 atoms): 2,599 to 6,915 s each on 4 vCPUs (AMD EPYC, Intel Xeon).", "r²SCAN relaxation in our DFT code, 128 runs (170 atoms): 125 to 1,267 s each on 16 vCPUs (AMD EPYC, Intel Xeon).", "HSE06 single point in our DFT code, 4 runs (170 atoms): 543 to 1,200 s each on 16 vCPUs (AMD EPYC, Intel Xeon)."]}